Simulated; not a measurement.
{"formula": "KNaHfBr6", "space_group": "P-31c", "property": "relaxed structure and formation energy", "method": {"name": "r²SCAN+rVV10", "program": "dft"}, "notes": ["A learned potential took the relaxation's first steps, and DFT finished it. No distortion of lower symmetry was looked for, except any that an order of spins or orbitals brings, so the crystal may be unstable against one.", "The values with spin–orbit coupling rest on a further run, with no atom moved. All the others leave it out.", "The hull is built from a list of measured and predicted phases of these elements, in the same method. Most of those were relaxed by a learned potential and then loosely by DFT, which in a few left the potential's cell as it was.", "In our tests the cohesive energies of 22 transition metals missed by 0.4 eV per atom on average, and a compound carries its elements' errors in proportion.", "The formation energy is relative to bcc K, bcc Na, hcp Hf and solid Br₂.", "Our list of phases has no other structure of this formula, so none was compared.", "The gap of a halide in r²SCAN+rVV10 is typically 25 to 35% too narrow, by our tests.", "With spin–orbit coupling a gap in r²SCAN+rVV10 is usually too narrow, so it needn't be nearer the real one than the gap without."], "values": {"formation_energy_eV_per_atom": -1.728, "energy_above_hull_meV_per_atom": 28, "cohesive_energy_eV_per_atom": 3.69, "band_gap_eV": 3.84, "gap_is_direct": false, "least_direct_gap_eV": 3.87, "density_g_per_cm3": 3.96, "volume_Å3_per_atom": 33.55, "magnetic_order": "none", "formation_energy_with_spin_orbit_eV_per_atom": -1.724, "band_gap_with_spin_orbit_eV": 3.7, "least_direct_gap_with_spin_orbit_eV": 3.7, "dimensions_of_bonding": 3, "is_polar": false, "nearest_neighbours_Å": {"Hf–Br": 2.61, "Na–Br": 2.91, "K–Br": 3.22}, "neighbours": {"K": "6 Br at 3.22 Å [KBr₆ octahedron]", "Na": "6 Br at 2.91 Å [NaBr₆ octahedron, angles 76 to 95°]", "Hf": "6 Br at 2.61 Å [HfBr₆ octahedron, angles 87 to 94°]", "Br": "1 Hf at 2.61 Å, 1 Na at 2.91 Å and 1 K at 3.22 Å"}, "lowest_mixture_of_other_formulas": [{"formula": "K2HfBr6", "space_group": "P2_1/c", "share_of_atoms": 0.5, "formation_energy_eV_per_atom": -1.826, "structure_is_from": "Alexandria"}, {"formula": "Na2HfBr6", "space_group": "P-31m", "share_of_atoms": 0.5, "formation_energy_eV_per_atom": -1.687, "structure_is_by_analogy": true}], "energy_above_that_mixture_meV_per_atom": 28}, "structure": {"cell": {"a": 7.251, "c": 13.263}, "sites": [["K", "2b", 0, 0, 0], ["Na", "2c", "1/3", "2/3", 0.25], ["Hf", "2d", "2/3", "1/3", 0.25], ["Br", "12i", 0.0315, 0.3837, 0.635]], "relaxed_in": "r²SCAN+rVV10", "before_relaxation": {"source": "a calculated one from the Alexandria database", "space_group": "P-31c", "cell": {"a": 7.42, "c": 13.945}, "sites": [["K", "2b", 0, 0, 0], ["Na", "2c", "1/3", "2/3", 0.25], ["Hf", "2d", "2/3", "1/3", 0.25], ["Br", "12i", 0.0372, 0.3866, 0.6403]]}}, "notes_on_the_results": {"notes": ["Through its 6 Br, Na shares edges with 3 Hf. Through its 6 Br, Hf shares edges with 3 Na. That count leaves out K.", "No moments survive from a start with parallel spins.", "The band gap is indirect, from a point near k = (0.28, 0.06, 0) to Γ. The least direct gap lies at M. Here k is in the reciprocal axes of the conventional cell."], "on_the_method": {"known_error": "On compounds with a large volume per atom in our tests, it missed measured formation enthalpies by 0.06 eV per atom and volumes by 1.7% on average. Its competing phases and elements may have used any of our builds. Put on one zero, their energies agreed within 0.13 meV per atom in nine of ten, but about one magnetic run in fifty ended in another state."}}, "run_times": {"relaxation_and_ground_state": ["The learned potential PET-MAD, first guess at the structure, which DFT may not use (18 atoms): 13 s on 4 vCPUs (Intel Xeon).", "r²SCAN+rVV10 single point, 2 runs (18 atoms): 5 s (75 k-points) and 11 s (32 k-points, spin-polarised) on 16 vCPUs.", "r²SCAN+rVV10 single point (18 atoms, 12 k-points): 10 s on 4 vCPUs (Intel Xeon).", "r²SCAN+rVV10 relaxation (18 atoms, 32 k-points, 5 steps): 14 s on 16 vCPUs (Intel Xeon).", "r²SCAN+rVV10 single point with band energies, 2 runs (18 atoms, 32 k-points): 10 s (bands at 22 k-points) and 14 s (bands at 25 k-points) on 16 vCPUs (Intel Xeon).", "r²SCAN+rVV10+SOC single point with band energies, 2 runs (18 atoms, 12 k-points): 11 s (with a search for the band edges over many further k-points) and 17 s (bands at 9 k-points) on 16 vCPUs.", "Together these used 23 vCPU-minutes."]}}